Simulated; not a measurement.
{"formula": "BaSrReN3", "space_group": "P6_3/mmc", "property": "relaxed structure and formation energy", "method": {"name": "r²SCAN", "program": "dft", "known_error": "On compounds other than oxides and halides in our tests, it missed measured formation enthalpies by 0.06 eV per atom and volumes by 1.6% on average. Its competing phases and elements may have used any of our builds. Put on one zero, their energies agreed within 0.13 meV per atom in nine of ten, but about one magnetic run in fifty ended in another state."}, "notes": ["A learned potential took the relaxation's first steps, and DFT finished it. No distortion of lower symmetry was looked for, except any that an order of spins or orbitals brings, so the crystal may be unstable against one.", "The values with spin–orbit coupling rest on a further run, with no atom moved. All the others leave it out.", "The hull is built from a list of measured and predicted phases of these elements, in the same method. Most of those were relaxed by a learned potential and then loosely by DFT, which in a few left the potential's cell as it was.", "In our tests the cohesive energies of 22 transition metals missed by 0.4 eV per atom on average, and a compound carries its elements' errors in proportion.", "The formation energy is relative to bcc Ba, fcc Sr (ferromagnetic in r²SCAN, unlike the real metal; the moments lower that metal by about 8 meV per Sr atom), hcp Re and N₂ molecules.", "Our list of phases has no other structure of this formula, so none was compared.", "The gap in r²SCAN is typically 20 to 30% too narrow, by our tests."], "values": {"formation_energy_eV_per_atom": -0.963, "energy_above_hull_meV_per_atom": 0, "cohesive_energy_eV_per_atom": 5.25, "band_gap_eV": 2.79, "gap_is_direct": false, "least_direct_gap_eV": 2.85, "density_g_per_cm3": 6.03, "volume_Å3_per_atom": 20.81, "magnetic_order": "none", "formation_energy_with_spin_orbit_eV_per_atom": -0.953, "band_gap_with_spin_orbit_eV": 2.73, "least_direct_gap_with_spin_orbit_eV": 2.78, "dimensions_of_bonding": 3, "is_polar": false, "nearest_neighbours_Å": {"Re–N": 1.78, "Sr–N": 2.6, "Ba–N": 3.18}, "neighbours": {"Ba": "6 N at 3.18 Å", "Sr": "6 N at 2.60 Å [SrN₆ octahedron, angles 78 to 102°]", "Re": "3 N at 1.78 Å [ReN₃ trigonal plane]", "N": "1 Re at 1.78 Å, 2 Sr at 2.60 Å and 2 Ba at 3.18 Å"}, "shortest_distances_of_other_pairs_Å": {"Ba–Re": 3.57, "Sr–Sr": 3.57}, "lowest_mixture_of_other_formulas": [{"formula": "Ba3SrRe2N6", "space_group": "P-3m1", "share_of_atoms": 0.667, "formation_energy_eV_per_atom": -0.946, "structure_is_from": "Alexandria"}, {"formula": "Sr5Re2N7", "space_group": "P-1", "share_of_atoms": 0.299, "formation_energy_eV_per_atom": -0.956, "structure_is_by_analogy": true}, {"formula": "SrRe2N4", "space_group": "Cmm2", "share_of_atoms": 0.03, "formation_energy_eV_per_atom": -0.675, "structure_is_from": "our own calculations"}, {"formula": "Re", "share_of_atoms": 0.004}], "energy_above_that_mixture_meV_per_atom": -26}, "structure": {"cell": {"a": 6.351, "c": 7.147}, "sites": [["Ba", "2c", "1/3", "2/3", 0.25], ["Sr", "2a", 0, 0, 0], ["Re", "2d", "1/3", "2/3", 0.75], ["N", "6h", 0.8289, 0.6578, 0.25]], "relaxed_in": "r²SCAN", "before_relaxation": {"source": "a calculated one from the Alexandria database", "space_group": "P6_3/mmc", "cell": {"a": 6.412, "c": 7.178}, "sites": [["Ba", "2c", "1/3", "2/3", 0.25], ["Sr", "2a", 0, 0, 0], ["Re", "2d", "1/3", "2/3", 0.75], ["N", "6h", 0.8292, 0.6584, 0.25]]}}, "notes_on_the_results": {"notes": ["Through its 6 N, Ba shares edges with 6 Sr and 3 Re, and corners with 6 Ba (Ba–N–Ba 178°). Through its 6 N, Sr shares faces with 2 Sr, edges with 6 Ba, and corners with 6 Re. Through its 3 N, Re shares edges with 3 Ba, and corners with 6 Sr.", "The relaxed crystal is itself among the listed phases, one from Alexandria.", "No moments survive from a start with parallel spins.", "The band gap is indirect, from H to Γ. The least direct gap lies at Γ."]}, "run_times": {"relaxation_and_ground_state": ["The learned potential PET-MAD, first guess at the structure, which DFT may not use (12 atoms): 17 s on 4 vCPUs (AMD EPYC).", "r²SCAN single point, 3 runs (12 atoms): from 9 s (3×3×3 k-mesh) to 18 s (6×6×6 k-mesh) on 4 vCPUs (Intel Xeon), summing to 43 s.", "r²SCAN relaxation (12 atoms, 4×4×4 k-mesh, 5 steps): 16 s on 4 vCPUs (Intel Xeon).", "r²SCAN single point with band energies, 2 runs (12 atoms, 4×4×4 k-mesh): 8 s (bands at 12 k-points) and 30 s (bands at 53 k-points) on 4 vCPUs (Intel Xeon).", "r²SCAN+SOC single point with band energies (12 atoms, 3×3×3 k-mesh, bands at 9 k-points): 8 s on 16 vCPUs (AMD EPYC).", "Together these used 9.7 vCPU-minutes."]}}